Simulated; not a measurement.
{"formula": "Cs2RbHg2Br7", "space_group": "I4/mmm", "property": "Bader charges", "method": {"name": "r²SCAN+rVV10, with Bader's analysis of the density", "program": "our DFT code", "known_error": "In our tests on over 100 crystals, our DFT code's and VASP's mean charges of an element differed by 0.01 e in the median, and by about 0.3 e at most, in perchlorates, where our DFT code's match a calculation with all the electrons."}, "notes": ["Sites are numbered by element in the order of the structure's list, and are given only where an element's atoms differ by 0.05 e or more.", "A Bader charge is not an oxidation state: in a salt it's usually smaller, and in an alloy it also counts how the atoms share the space.", "Our own script averages the atoms' charges, and gives any maximum of the density on a bond between two like atoms of a non-metal or metalloid to those atoms.", "The values leave out spin–orbit coupling."], "caution": "The crystal's structure or ground state is in some doubt; see the notes after the results.", "structure": {"cell": {"a": 5.552, "c": 28.228}, "sites": [["Cs", "4e", 0, 0, 0.1769], ["Rb", "2a", 0, 0, 0], ["Hg", "4e", 0, 0, 0.4001], ["Br", "2b", 0, 0, 0.5], ["Br", "4e", 0, 0, 0.3037], ["Br", "8g", 0, 0.5, 0.0906]], "relaxed_in": "r²SCAN+rVV10", "starting_structure": "a calculated one from the Alexandria database"}, "values": {"mean_charges_e": {"Cs": 0.86, "Rb": 0.88, "Hg": 0.75, "Br": -0.59}, "charges_of_unlike_sites_e": {"Br1": -0.56, "Br2": -0.64, "Br3": -0.57}, "mean_basin_volumes_Å3": {"Cs": 40.0, "Rb": 30.7, "Hg": 20.4, "Br": 38.6}}, "ground_state": {"method": "r²SCAN+rVV10", "program": "our DFT code", "energy_above_hull_meV_per_atom": 22, "magnetic_order": "none"}, "notes_on_the_results": {"notes": ["The basins leave out 3% of the cell, where the density is under 0.001 electrons per bohr³.", "The remaining notes are on the crystal's structure and ground state.", "In r²SCAN+rVV10, a gap as narrow as this crystal's is often half the real one, or less."]}, "run_times": {"this_property": ["Our DFT code, r²SCAN+rVV10 single point with Bader charges (12 atoms, 100 k-points): 47 s on 4 vCPUs (Intel Xeon)."]}}